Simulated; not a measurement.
{"formula": "Na3YBi2Se6", "space_group": "C2/m", "property": "orbital make-up of the electronic states", "method": {"name": "r²SCAN+rVV10, with Löwdin's projections of the states", "program": "our DFT code", "known_error": "In our tests on 61 crystals, our DFT code and VASP agreed within 0.05 eV on a centre and 1 point on a share nine times in ten, but another choice of orbitals often changes a share by 10 to 60% of itself, and typically moves a centre by 0.1 eV, or by 0.3 for an early metal's d and 0.7 for a metal's p."}, "notes": ["Our DFT code projects the states on free atoms' orbitals, made orthogonal by Löwdin's method, and our own script averages over energy, so counts and shares are approximate.", "A shell's centre is the mean energy of the middle 80% of its filled states, over all its element's atoms, and its marks are the means around their 10% and 90% points. Its count includes its share of the bonds, so a formally empty shell has one too.", "Energies are from the valence-band top, and states are counted down to −17 eV. A shell may have gaps between its marks, so its centre is a mean and needn't be a level. Weight in a distant band can pull a mark far out, and the centre too.", "The shares of the highest filled and the lowest empty state are means over any states that are degenerate with them. Those within 0.3 eV can differ, since a flatter band nearby can outweigh that state.", "The rest of the states lies in shells that aren't named, such as most elements' outer s, or in no orbital, as between the atoms. Most metals' empty p shells aren't projected on, so their neighbours' counts and shares take in part of that weight.", "The d shell of Y is wide enough to take in part of the neighbours' states, so its weight in the filled states can be too high.", "These states are calculated without spin–orbit coupling, which would split Bi 6p and Se 4p.", "The remaining notes are on the crystal's structure and ground state.", "Without spin–orbit coupling, the gap in r²SCAN+rVV10 of a compound of Pb, Bi or Po can be far wider than the real one, as it is in PbTe and Bi₂Te₃.", "With spin–orbit coupling a gap in r²SCAN+rVV10 is usually too narrow, so it needn't be nearer the real one than the gap without."], "structure": {"cell": {"a": 7.217, "b": 12.501, "c": 7.323, "beta": 109.16}, "sites": [["Na", "2a", 0, 0, 0], ["Na", "4g", 0, 0.3284, 0], ["Y", "2d", 0, 0.5, 0.5], ["Bi", "4h", 0, 0.1659, 0.5], ["Se", "4i", 0.2529, 0, 0.7397], ["Se", "8j", 0.2428, 0.3365, 0.7381]], "relaxed_in": "r²SCAN+rVV10", "starting_structure": "a calculated one from the Alexandria database"}, "values": {"filled_shells": {"Y 4d": {"electrons_per_atom": 1.7, "centre_eV": null, "lower_mark_eV": null, "upper_mark_eV": -0.9}, "Bi 6s": {"electrons_per_atom": 2.0, "centre_eV": -9.89, "lower_mark_eV": -13.2, "upper_mark_eV": -2.9}, "Bi 6p": {"electrons_per_atom": 2.2, "centre_eV": null, "lower_mark_eV": null, "upper_mark_eV": -2.1}, "Se 4p": {"electrons_per_atom": 4.8, "centre_eV": -1.84, "lower_mark_eV": -3.7, "upper_mark_eV": -0.7}}, "shares_within_0.3_eV_of_the_valence_band_top_percent": {"Se 4p": 84, "Bi 6s": 11, "Y 4d": 2, "Bi 6p": 1, "the rest": 2}, "shares_within_0.3_eV_of_the_conduction_band_bottom_percent": {"Bi 6p": 57, "Se 4p": 20, "Y 4d": 2, "the rest": 22}, "shares_of_the_highest_filled_state_percent": {"Se 4p": 86, "Bi 6s": 12, "the rest": 1}, "shares_of_the_lowest_empty_state_percent": {"Bi 6p": 57, "Se 4p": 18, "Y 4d": 1, "the rest": 25}}, "ground_state": {"method": "r²SCAN+rVV10", "program": "our DFT code", "energy_above_hull_meV_per_atom": 2, "magnetic_order": "none"}, "notes_on_the_results": {"notes": ["Part of Y 4d lies far down, among the s bands, which pull its lower mark down to −11.6 eV, and can pull its centre too, which comes out at −3.02 eV, so neither is given as a value.", "Part of Bi 6p lies far down, among the s bands, which pull its lower mark down to −10.5 eV, and can pull its centre too, which comes out at −3.82 eV, so neither is given as a value."]}, "run_times": {"this_property": ["Our DFT code, r²SCAN+rVV10 single point with density of states (12 atoms, 100 k-points, 800-point k-mesh for the density of states): 45 s on 16 vCPUs (Intel Xeon)."]}}